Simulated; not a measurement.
{"formula": "Sr5Au4Sn", "space_group": "P4/mmm", "property": "Mössbauer parameters", "of": {"nucleus": "119Sn"}, "method": {"name": "r²SCAN", "program": "dft", "known_error": "In our tests its isomer shifts missed 27 measured ones by 0.12 mm/s on average, and its splittings were typically a quarter off, and too large for tin(II)."}, "notes": ["The parameters are for atoms at rest. Velocities are for the γ ray of 23.87 keV. The splitting has the sign of eQVzz, for the excited level's tabulated quadrupole moment Q of −132 mb (Stone, IAEA, INDC(NDS)-0833, 2021).", "The isomer shift is against CaSnO₃ or SnO₂, from the density at the nucleus by a straight line that is fitted to the measured shifts of 27 sites. How well it ranks similar crystals hasn't been tested.", "Spin–orbit coupling is left out, which can move the gradients at and beside Au and Sn. In our tests it moved some heavy elements' by next to nothing, and Bi's in Bi₂Se₃ by over half."], "caution": "The crystal's structure or ground state is in some doubt; see the notes after the results.", "structure": {"cell": {"a": 3.817, "c": 19.637}, "sites": [["Sr", "1a", 0, 0, 0], ["Sr", "2g", 0, 0, 0.1934], ["Sr", "2g", 0, 0, 0.3877], ["Au", "2h", 0.5, 0.5, 0.0957], ["Au", "2h", 0.5, 0.5, 0.2887], ["Sn", "1d", 0.5, 0.5, 0.5]], "relaxed_in": "r²SCAN", "starting_structure": "a guess, made by putting other elements into a known structure and scaling its cell"}, "values": {"sites": {"Sn": {"isomer_shift_mm_per_s": 2.25, "quadrupole_splitting_mm_per_s": 1.57, "Vzz_1e21_V_per_m2": -18.9, "asymmetry": 0, "Vzz_axis": "along c"}}}, "ground_state": {"method": "r²SCAN", "program": "dft", "energy_above_hull_meV_per_atom": 65, "magnetic_order": "none"}, "notes_on_the_results": {"notes": ["By Löwdin's projections, Sn's valence shell holds 1.41 s and 2.86 p electrons, of which the p orbital along the axis of Vzz holds 1.13 electrons, and the two across it 0.86 each on average. These counts move charge from anions to cations, so they compare only between sites with like neighbours, and to about 0.03 electron. In our tests such counts followed large changes of a gradient, but not always those of about 10%. In a few test crystals an s electron was worth about +3.6 mm/s of shift, and a p electron −0.4.", "The remaining notes are on the crystal's structure and ground state.", "The crystal's relaxation moved far from the starting structure."]}, "run_times": {"this_property": ["r²SCAN single point with electric field gradients, 2 runs (10 atoms): 13 s (676 k-points) and 18 s (1,350 k-points) on 16 vCPUs (AMD EPYC).", "r²SCAN single point (10 atoms, 324 k-points): 28 s on 4 vCPUs (AMD EPYC).", "Together these used 10 vCPU-minutes."]}}